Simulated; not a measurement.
{"formula": "YBiOS2", "space_group": "P4/nmm", "property": "lattice thermal conductivity", "of": {"temperature_K": 300}, "method": {"name": "the phonons' Boltzmann equation with three-phonon, four-phonon and isotope scattering, and wave-like tunnelling between branches, on forces from r²SCAN+rVV10", "program": "The DFT code, phono3py 4.13 and FourPhonon 1.3, with our own scripts for the force constants", "known_error": "In our test of r²SCAN+rVV10 near 300 K on 14 crystals of layers or chains, and none of molecules, it was typically a factor of 1.4 from the measured value, and mostly too high."}, "notes": ["The crystal is taken as perfectly ordered, and any mixing of its elements on one kind of site, as in a solid solution, would usually lower the conductivity, and greatly if their masses differ widely.", "The conductivity is a mean over directions, for the perfect lattice as it is at 0 K, whether or not that survives to this temperature.", "The force constants were fitted to the forces in 82 randomly displaced supercells, with Born charges found by perturbation theory with r²SCAN.", "Across weak bonds the value is the least sure: in three layered crystals, other random supercells moved it by 11 to 24%, and the ratio of the best direction to the worst by up to 37%.", "The strongest bonds set the cubic forces' share, which says little of a loosely held atom.", "The carriers' medians are weighted by the heat that each mode carries, and that of the free path needn't be the product of the other two. These medians follow whichever modes still carry the heat, so more scattering can raise them.", "The carriers' speed along a direction is only its part that way, and the figures that name no direction are of the mean.", "Branches are counted from the lowest at each wavevector.", "The phonons' mesh has 1,125 wavevectors, and a listed mode's share of the heat is that of all its equivalent wavevectors together. The modes nearest Γ also stand for the longer waves that the mesh misses, so their shares, and those of the lowest frequencies, depend on the mesh.", "Tunnelling between branches is in the conductivity, and is left out of the shares of the heat and of the medians.", "An element's sites are numbered in the order in which the structure lists them.", "Wavevectors q are in the reciprocal axes of the conventional cell.", "The vibrations are calculated without spin–orbit coupling, which can shift them with such heavy atoms.", "The remaining notes are on the crystal's structure and ground state.", "The ground state's two gaps alone don't show whether spin–orbit coupling has inverted the bands.", "Without spin–orbit coupling, the gap in r²SCAN+rVV10 of a compound of Pb, Bi or Po can be far wider than the real one, as it is in PbTe and Bi₂Te₃.", "With spin–orbit coupling a gap in r²SCAN+rVV10 is usually too narrow, unless the bands are inverted, so it needn't be nearer the real one than the gap without."], "structure": {"origin_choice": 2, "cell": {"a": 3.903, "c": 13.933}, "sites": [["Y", "2c", 0.25, 0.25, 0.0796], ["Bi", "2c", 0.25, 0.25, 0.6363], ["O", "2a", 0.75, 0.25, 0], ["S", "2c", 0.25, 0.25, 0.3933], ["S", "2c", 0.25, 0.25, 0.8164]], "relaxed_in": "r²SCAN+rVV10", "starting_structure": "a calculated one from the Open Quantum Materials Database"}, "values": {"conductivity_W_per_m_K": 4.7, "conductivity_by_axis_W_per_m_K": {"a": 6.2, "b": 6.2, "c": 1.6}, "isotopically_pure_conductivity_W_per_m_K": 4.7, "conductivity_in_100_nm_grains_W_per_m_K": 3.9, "conductivity_by_axis_within_one_100_nm_grain_W_per_m_K": {"a": 5.4, "b": 5.4, "c": 0.89}, "frequency_below_which_heat_is_carried_in_100_nm_grains_cm-1": {"50%": 97, "90%": 409}, "percent_of_heat_by_the_lowest_three_branches_in_100_nm_grains": 25, "lattice_thermal_diffusivity_mm2_per_s": 2.7, "isochoric_heat_capacity_MJ_per_m3_K": 1.74, "heat_carriers": {"median_free_path_nm": 11, "median_speed_km_per_s": 2.6, "median_lifetime_ps": 4.4, "percent_of_heat_capacity_that_carries_half_the_heat": 5.8}, "heat_carriers_along_the_best_direction": {"median_speed_km_per_s": 2.2, "median_lifetime_ps": 3.8, "percent_of_heat_capacity_that_carries_half_the_heat": 4.5}, "heat_carriers_along_the_worst_direction": {"median_speed_km_per_s": 2.1, "median_lifetime_ps": 37, "percent_of_heat_capacity_that_carries_half_the_heat": 0.07}, "frequency_below_which_heat_is_carried_cm-1": {"50%": 77, "90%": 393}, "percent_of_heat_by_frequency_cm-1": {"0 to 50": 35, "50 to 100": 24, "100 to 150": 12, "150 to 200": 9, "200 to 250": 6, "250 to 300": 1, "300 to 350": 1, "350 to 400": 4, "400 to 450": 4, "over 450": 5}, "percent_of_heat_by_branch": {"1": 17, "2": 9, "3": 8, "4": 4, "5": 8, "6": 6, "7 to 30": 48}, "modes_that_carry_the_most_heat": [{"branch": 1, "at": "q = (1/15, 0, 1/5)", "equivalent_wavevectors": 8, "frequency_cm-1": 16, "speed_km_per_s": 2.9, "lifetime_ps": 64, "percent_of_heat": 2.6}, {"branch": 1, "at": "q = (1/15, 0, 0)", "equivalent_wavevectors": 4, "frequency_cm-1": 4, "speed_km_per_s": 2.5, "lifetime_ps": 95, "percent_of_heat": 1.9}, {"branch": 2, "at": "q = (1/15, 1/15, 1/5)", "equivalent_wavevectors": 8, "frequency_cm-1": 19, "speed_km_per_s": 3.0, "lifetime_ps": 40, "percent_of_heat": 1.6}, {"branch": 3, "at": "q = (1/15, 0, 1/5)", "equivalent_wavevectors": 8, "frequency_cm-1": 31, "speed_km_per_s": 4.2, "lifetime_ps": 15, "percent_of_heat": 1.4}, {"branch": 3, "at": "q = (1/15, 0, 0)", "equivalent_wavevectors": 4, "frequency_cm-1": 28, "speed_km_per_s": 4.6, "lifetime_ps": 19, "percent_of_heat": 1.3}, {"branch": 3, "at": "q = (0, 0, 1/5)", "equivalent_wavevectors": 2, "frequency_cm-1": 18, "speed_km_per_s": 3.8, "lifetime_ps": 69, "percent_of_heat": 1.2}, {"branch": 1, "at": "q = (2/15, 1/15, 1/5)", "equivalent_wavevectors": 16, "frequency_cm-1": 25, "speed_km_per_s": 2.4, "lifetime_ps": 22, "percent_of_heat": 1.0}, {"branch": 1, "at": "q = (2/15, 0, 1/5)", "equivalent_wavevectors": 8, "frequency_cm-1": 24, "speed_km_per_s": 2.6, "lifetime_ps": 29, "percent_of_heat": 0.8}], "heat_capacity_weighted_anharmonic_linewidth_percent_of_frequency": 2.9, "cubic_forces_at_classical_thermal_displacements_percent_of_harmonic": 18, "four_phonon_percent_of_heat_carrying_phonons_scattering": 7, "tunnelling_percent_of_conductivity": 6}, "ground_state": {"method": "r²SCAN+rVV10", "program": "dft", "energy_above_hull_meV_per_atom": 56, "magnetic_order": "none"}, "notes_on_the_results": {"notes": ["The conductivity would be 8% higher without four-phonon scattering, and 6% lower in the relaxation-time approximation.", "Our own correction for the longest sound waves, which phono3py's mesh samples poorly, gives 5% of the conductivity.", "The grains' walls are taken to scatter every phonon. The conductivity in grains includes 0.30 W/(m K) of tunnelling, which was calculated again with the walls' scattering added to the modes' widths. The values by axis within one grain include tunnelling.", "Tunnelling isn't calculated again for the mean values without four-phonon scattering and with one isotope of each element, but is held at 0.30 W/(m K).", "By the fitted force constants, the lowest optical mode at Γ is 30 cm⁻¹, moving the atoms mostly perpendicular to c, with 88% of its kinetic energy on Bi and 12% on S; and the lowest mode of the waves that double the cell, at Z, is 17 cm⁻¹, moving the atoms mostly perpendicular to c, with 40% of its kinetic energy on Bi, 39% on Y and 14% on S (12% on S2). Under 40 cm⁻¹ the fit can be off by tens of cm⁻¹, and can hide a weak instability. A mode can be low because its atoms are heavy, so these shares needn't show which atom is held most loosely.", "A separate calculation of its harmonic spectrum, by frozen waves, found no imaginary mode at its own wavevectors."]}, "run_times": {"this_property": ["Drawing of randomly displaced supercells: 1 s on 4 vCPUs (Intel Xeon).", "r²SCAN+rVV10 single point, 86 runs: from 8 s (30 atoms, 12 k-points) to 53 s (50 atoms, 24 k-points) on 16 vCPUs, summing to 28 min.", "r²SCAN DFPT permittivity and Born charges with their ground state (10 atoms, 128 k-points, 432-point k-mesh for the density and further k-points of its own for the field's response): 83 s on 16 vCPUs (AMD EPYC).", "phono3py and FourPhonon, phonon Boltzmann transport with three-phonon scattering and randomly sampled four-phonon processes, after a fit of force constants to given forces (10 atoms, 1,125 three-phonon q-points): 4.3 min on 16 vCPUs (AMD EPYC).", "Together these used 9.1 vCPU-hours."]}}